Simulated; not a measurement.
{"formula": "TlPaF6", "space_group": "R-3m", "property": "spin–orbit splittings at the band edges", "method": {"name": "r²SCAN with spin–orbit coupling", "program": "dft", "known_error": "In our tests on 11 semiconductors with no atom heavier than tellurium, r²SCAN's split-off energies were typically 5% under the measured ones (in Carrier and Wei, arXiv:cond-mat/0403409), while its gaps are usually too narrow, and its spin splittings have had only one test against measurement (Sakano et al., arXiv:1205.3005)."}, "notes": ["The bands, and so the gap, were made self-consistent with spin–orbit coupling, with no atom moved.", "The crystal has an inversion, which with time reversal keeps every level twofold, so no band's spins are split.", "Coordinates of k are in the reciprocal axes of the conventional cell.", "The remaining notes are on the crystal's structure and ground state.", "Few compounds of Pa have been made, so a missing competing phase is likelier than usual.", "Where empty 5f levels set the gap, that in r²SCAN can be far narrower than a hybrid functional's, and we haven't tested it against measurement."], "structure": {"cell": {"a": 7.968, "c": 8.156}, "sites": [["Tl", "3a", 0, 0, 0], ["Pa", "3b", 0, 0, 0.5], ["F", "18h", 0.1212, 0.8788, 0.6561]], "relaxed_in": "r²SCAN", "starting_structure": "a calculated one from the Alexandria database"}, "values": {"r²SCAN_gap_without_the_coupling_eV": 3.41, "r²SCAN_gap_with_the_coupling_eV": 3.34, "valence_top_at": "zone-boundary point k = (0, 1, 0.5)", "conduction_bottom_at": "near k = (0, 0.04, 1.17)", "valence_spin_splitting_meV": 0, "valence_spin_splitting_coefficient_α_eV_Å": 0, "conduction_spin_splitting_meV": 0, "conduction_spin_splitting_coefficient_α_eV_Å": 0}, "ground_state": {"method": "r²SCAN", "program": "dft", "energy_above_hull_meV_per_atom": 62, "magnetic_order": "none"}, "notes_on_the_results": {"notes": ["Without the coupling, neither edge is a threefold level that lies clear of the other bands, so no split-off energy is given.", "The remaining notes are on the crystal's structure and ground state.", "The crystal lies 62 meV per atom above another structure of this formula, one from our own calculations in space group C2/m."]}, "run_times": {"this_property": ["r²SCAN+SOC single point with band energies (8 atoms, 80 k-points, with a search for the band edges over many further k-points): 7 s on 16 vCPUs (Intel Xeon)."]}}